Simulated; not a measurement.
{"material": "monolayer phosphorene on PdTe₂", "family": "contacts to monolayer semiconductors", "design": {"channel": "phosphorene", "contact": "PdTe2", "face": null}, "system": "monolayer phosphorene on PdTe₂", "channel": "phosphorene", "contact": "PdTe₂", "contact_structure": "1T", "contact_face": "(0001)", "method": "One unstrained sheet on a slab of the contact, relaxed in r²SCAN+rVV10 by our DFT code, with 0.1 eV of Gaussian smearing, from a structure that the learned potential PET-MAD had chosen and relaxed. The free sheet's HSE06 band edges, with spin–orbit shifts from r²SCAN in VASP, are placed by the electrostatic potential at the sheet's innermost atoms. The values are the cells' weighted mean.", "check_against_measurements": {"summary": "Against published spectra of 18 monolayers on clean conductors (such as those of Bruix et al.), hole barriers were 0.20 eV off (root mean square, and 0.64 at worst), and the change from one channel to another 0.13 eV off, while three monolayer transistors' electron barriers (Xing et al. and Liu et al.) were 0.16 to 0.63 eV under the calculated ones. The change from one contact to another is much less sure: in those spectra it was 0.23 eV off, no better than predicting no change (0.20), and in devices, mostly of thicker flakes that were calculated as one sheet, it was 0.34 eV off against 0.42, a gain that rests on one laboratory's series, with only 5 of 14 large calculated changes measured at half their size or more. One more measured contact gave no result, as its relaxation didn't settle. A later comparison, with one spectrum each of MoSSe, WSSe, PtTe₂, phosphorene, arsenene and PbI₂ (such as that of Sakano et al.), was worse: their hole barriers were 0.38 eV off (0.73 for phosphorene), and a change of channel 0.41 eV, against 0.73 for predicting none. Beyond those, only the dichalcogenides of Mo and W, PtSe₂, InSe and GaSe were compared. The other properties, the metallic compounds and most of the other contacts weren't.", "properties": {"electron barrier": {"bar": "missed, with an error of 0.23 eV in a change of contact in spectra, against 0.20 for predicting no change, though it met the bar in devices and, over all the spectra, for a change of channel", "least_change_taken_as_resolved": "0.45 eV"}, "hole barrier": {"bar": "missed, with an error of 0.23 eV in a change of contact in spectra, against 0.20 for predicting no change, though it met the bar in devices and, over all the spectra, for a change of channel", "least_change_taken_as_resolved": "0.45 eV"}}, "failed": {"a barrier's change between two contacts, against spectra": "an error in a change of 0.23 eV, against a bar of 0.40 and 0.20 for predicting no change, though it beat that against devices"}}, "limits": "This is an ideal, clean and static contact to an undoped sheet, unlike a metal that is evaporated straight onto one. The free sheet's edges are moved rigidly, which leaves out the contact's screening of the gap and the mixing of their states. Barriers read from transistors can be far lower. Only pure Fe, Co and Ni have spin, and no charge density wave is looked for. The sheet can shift one thin slab's work function by up to about 0.3 eV.", "definitions": "The electron barrier is the sheet's conduction edge less the Fermi level, and the hole barrier the Fermi level less its valence edge. The spacing is between the two facing planes of atoms. The work of separation parts the two without letting either relax.", "free_sheet": {"structure": "black phosphorus", "lattice_A": [3.287, 4.587], "ionisation_energy_eV": 5.432, "electron_affinity_eV": 3.915}, "values": {"electron_barrier_eV": 0.797, "hole_barrier_eV": 0.72, "work_function_of_slab_underside_eV": 4.801, "vacuum_level_change_on_adding_sheet_eV": -0.02, "rigid_work_of_separation_J_per_m2": 0.34, "spacing_between_outer_planes_A": 3.336}, "cells": [{"contact_thickness": "2 layers", "contact_strains": [0.0144, -0.0193], "area_A2": 226.11, "weight": 1, "values": {"electron_barrier_eV": 0.797, "hole_barrier_eV": 0.72, "work_function_of_slab_underside_eV": 4.801, "vacuum_level_change_on_adding_sheet_eV": -0.02, "rigid_work_of_separation_J_per_m2": 0.34, "spacing_between_outer_planes_A": 3.336}, "largest_force_eV_per_A": 0.016, "structure_from_learned_potential": {"cell_A": [[0.0, 13.76, 0.0], [-16.433, 0.0, 0.0], [0.0, 0.0, 27.731]], "symbols": ["P", "P", "P", "P", "P", "P", "P", "P", "P", "P", "P", "P", "P", "P", "P", "P", "P", "P", "P", "P", "P", "P", "P", "P", "P", "P", "P", "P", "P", "P", "P", "P", "P", "P", "P", "P", "P", "P", "P", "P", "P", "P", "P", "P", "P", "P", "P", "P", "P", "P", "P", "P", "P", "P", "P", "P", "P", "P", "P", "P", "Te", "Te", "Te", "Te", "Te", "Te", "Te", "Te", "Te", "Te", "Te", "Te", "Te", "Te", "Te", "Te", "Pd", "Pd", "Pd", "Pd", "Pd", "Pd", "Pd", "Pd", "Pd", "Pd", "Pd", "Pd", "Pd", "Pd", "Pd", "Pd", "Te", "Te", "Te", "Te", "Te", "Te", "Te", "Te", "Te", "Te", "Te", "Te", "Te", "Te", "Te", "Te", "Te", "Te", "Te", "Te", "Te", "Te", "Te", "Te", "Te", "Te", "Te", "Te", "Te", "Te", "Te", "Te", "Pd", "Pd", "Pd", "Pd", "Pd", "Pd", "Pd", "Pd", "Pd", "Pd", "Pd", "Pd", "Pd", "Pd", "Pd", "Pd", "Te", "Te", "Te", "Te", "Te", "Te", "Te", "Te", "Te", "Te", "Te", "Te", "Te", "Te", "Te", "Te"], "positions_A": [[-15.198, 0.811, 20.649], [-13.553, 2.271, 20.688], [-13.543, 3.053, 18.584], [-15.172, 4.549, 18.527], [-15.172, 5.365, 20.621], [-13.543, 6.842, 20.605], [-13.568, 7.681, 18.525], [-15.213, 9.146, 18.584], [-15.188, 10.009, 20.651], [-13.53, 11.449, 20.596], [-13.532, 12.311, 18.524], [-15.185, 13.765, 18.554], [-11.906, 0.808, 20.73], [-10.258, 2.271, 20.731], [-10.258, 3.031, 18.618], [-11.894, 4.509, 18.528], [-11.891, 5.397, 20.59], [-10.257, 6.861, 20.551], [-10.258, 7.684, 18.46], [-11.916, 9.148, 18.476], [-11.9, 9.978, 20.562], [-10.258, 11.433, 20.574], [-10.258, 12.335, 18.522], [-11.901, 13.8, 18.62], [-8.61, 0.808, 20.729], [-6.964, 2.27, 20.688], [-6.972, 3.052, 18.584], [-8.622, 4.508, 18.528], [-8.624, 5.397, 20.59], [-6.972, 6.842, 20.605], [-6.946, 7.681, 18.525], [-8.598, 9.147, 18.475], [-8.614, 9.978, 20.562], [-6.985, 11.45, 20.595], [-6.984, 12.312, 18.524], [-8.614, 13.8, 18.62], [-5.318, 0.811, 20.648], [-3.679, 2.274, 20.597], [-3.688, 3.09, 18.506], [-5.343, 4.548, 18.529], [-5.343, 5.365, 20.623], [-3.684, 6.807, 20.697], [-3.67, 7.674, 18.638], [-5.302, 9.146, 18.583], [-5.327, 10.009, 20.651], [-3.692, 11.479, 20.621], [-3.693, 12.279, 18.518], [-5.33, 13.766, 18.553], [-2.041, 0.812, 20.588], [-0.404, 2.274, 20.597], [-0.395, 3.091, 18.506], [-2.041, 4.57, 18.521], [-2.041, 5.343, 20.635], [-0.398, 6.806, 20.697], [-0.412, 7.674, 18.638], [-2.041, 9.145, 18.649], [-2.041, 10.028, 20.704], [-0.39, 11.479, 20.62], [-0.39, 12.278, 18.517], [-2.041, 13.744, 18.5], [-2.046, 10.215, 15.093], [0.026, 6.762, 15.104], [-6.173, 10.198, 15.091], [-4.12, 6.762, 15.104], [-2.047, 3.328, 15.092], [-0.003, -0.123, 15.081], [-10.263, 10.184, 15.094], [-8.23, 6.771, 15.087], [-6.149, 3.344, 15.097], [-4.091, -0.123, 15.081], [-14.353, 10.197, 15.093], [-12.298, 6.77, 15.088], [-10.264, 3.353, 15.097], [-8.198, -0.13, 15.102], [-14.379, 3.344, 15.097], [-12.328, -0.131, 15.102], [-4.104, 9.084, 13.727], [-2.046, 5.653, 13.734], [-8.213, 9.084, 13.705], [-6.16, 5.653, 13.717], [-4.1, 2.211, 13.724], [-2.045, 12.521, 13.7], [-12.311, 9.084, 13.706], [-10.263, 5.652, 13.697], [-8.207, 2.207, 13.742], [-6.153, 12.519, 13.716], [-16.42, 9.084, 13.728], [-14.365, 5.653, 13.718], [-12.318, 2.207, 13.742], [-10.262, 12.518, 13.734], [-16.425, 2.211, 13.724], [-14.371, 12.518, 13.717], [-2.043, 7.97, 12.378], [-16.423, 4.537, 12.372], [-6.149, 7.969, 12.36], [-4.097, 4.537, 12.372], [-2.043, 1.092, 12.358], [-16.419, 11.396, 12.358], [-10.26, 7.97, 12.342], [-8.204, 4.518, 12.358], [-6.156, 1.089, 12.37], [-4.1, 11.395, 12.358], [-14.37, 7.97, 12.361], [-12.316, 4.518, 12.358], [-10.26, 1.086, 12.384], [-8.209, 11.41, 12.364], [-14.364, 1.089, 12.37], [-12.31, 11.41, 12.365], [-2.054, 10.32, 9.743], [0.0, 6.88, 9.743], [-6.162, 10.32, 9.743], [-4.108, 6.88, 9.743], [-2.054, 3.44, 9.743], [0.0, 0.0, 9.743], [-10.271, 10.32, 9.743], [-8.217, 6.88, 9.743], [-6.162, 3.44, 9.743], [-4.108, 0.0, 9.743], [-14.379, 10.32, 9.743], [-12.325, 6.88, 9.743], [-10.271, 3.44, 9.743], [-8.217, 0.0, 9.743], [-14.379, 3.44, 9.743], [-12.325, 0.0, 9.743], [-4.108, 9.173, 8.386], [-2.054, 5.733, 8.386], [-8.217, 9.173, 8.386], [-6.162, 5.733, 8.386], [-4.108, 2.293, 8.386], [-2.054, 12.613, 8.386], [-12.325, 9.173, 8.386], [-10.271, 5.733, 8.386], [-8.217, 2.293, 8.386], [-6.162, 12.613, 8.386], [-16.433, 9.173, 8.386], [-14.379, 5.733, 8.386], [-12.325, 2.293, 8.386], [-10.271, 12.613, 8.386], [-16.433, 2.293, 8.386], [-14.379, 12.613, 8.386], [-2.054, 8.026, 7.0], [-16.433, 4.586, 7.0], [-6.162, 8.026, 7.0], [-4.108, 4.586, 7.0], [-2.054, 1.147, 7.0], [-16.433, 11.466, 7.0], [-10.271, 8.026, 7.0], [-8.217, 4.586, 7.0], [-6.162, 1.147, 7.0], [-4.108, 11.466, 7.0], [-14.379, 8.026, 7.0], [-12.325, 4.586, 7.0], [-10.271, 1.147, 7.0], [-8.217, 11.466, 7.0], [-14.379, 1.147, 7.0], [-12.325, 11.466, 7.0]]}, "structure_after_dft": {"cell_A": [[0.0, 13.76, 0.0], [-16.433, 0.0, 0.0], [0.0, 0.0, 27.731]], "symbols": ["P", "P", "P", "P", "P", "P", "P", "P", "P", "P", "P", "P", "P", "P", "P", "P", "P", "P", "P", "P", "P", "P", "P", "P", "P", "P", "P", "P", "P", "P", "P", "P", "P", "P", "P", "P", "P", "P", "P", "P", "P", "P", "P", "P", "P", "P", "P", "P", "P", "P", "P", "P", "P", "P", "P", "P", "P", "P", "P", "P", "Te", "Te", "Te", "Te", "Te", "Te", "Te", "Te", "Te", "Te", "Te", "Te", "Te", "Te", "Te", "Te", "Pd", "Pd", "Pd", "Pd", "Pd", "Pd", "Pd", "Pd", "Pd", "Pd", "Pd", "Pd", "Pd", "Pd", "Pd", "Pd", "Te", "Te", "Te", "Te", "Te", "Te", "Te", "Te", "Te", "Te", "Te", "Te", "Te", "Te", "Te", "Te", "Te", "Te", "Te", "Te", "Te", "Te", "Te", "Te", "Te", "Te", "Te", "Te", "Te", "Te", "Te", "Te", "Pd", "Pd", "Pd", "Pd", "Pd", "Pd", "Pd", "Pd", "Pd", "Pd", "Pd", "Pd", "Pd", "Pd", "Pd", "Pd", "Te", "Te", "Te", "Te", "Te", "Te", "Te", "Te", "Te", "Te", "Te", "Te", "Te", "Te", "Te", "Te"], "positions_A": [[-15.184, 0.808, 20.54], [-13.544, 2.28, 20.575], [-13.537, 3.062, 18.454], [-15.171, 4.563, 18.42], [-15.171, 5.371, 20.529], [-13.537, 6.855, 20.515], [-13.562, 7.687, 18.42], [-15.204, 9.168, 18.464], [-15.181, 10.009, 20.553], [-13.523, 11.46, 20.515], [-13.522, 12.297, 18.421], [-15.173, 13.767, 18.428], [-11.896, 0.811, 20.61], [-10.251, 2.284, 20.613], [-10.251, 3.044, 18.48], [-11.888, 4.535, 18.412], [-11.887, 5.396, 20.496], [-10.25, 6.871, 20.475], [-10.251, 7.686, 18.37], [-11.909, 9.163, 18.381], [-11.894, 9.976, 20.485], [-10.25, 11.442, 20.495], [-10.25, 12.315, 18.42], [-11.89, 13.796, 18.486], [-8.606, 0.812, 20.612], [-6.957, 2.281, 20.578], [-6.964, 3.06, 18.456], [-8.612, 4.534, 18.411], [-8.613, 5.396, 20.494], [-6.964, 6.856, 20.512], [-6.939, 7.687, 18.416], [-8.593, 9.163, 18.379], [-8.607, 9.975, 20.483], [-6.978, 11.459, 20.514], [-6.979, 12.298, 18.422], [-8.611, 13.797, 18.488], [-5.317, 0.808, 20.544], [-3.672, 2.277, 20.514], [-3.678, 3.087, 18.408], [-5.33, 4.561, 18.419], [-5.33, 5.372, 20.526], [-3.676, 6.831, 20.573], [-3.661, 7.688, 18.493], [-5.297, 9.168, 18.46], [-5.32, 10.007, 20.55], [-3.686, 11.49, 20.541], [-3.687, 12.273, 18.417], [-5.328, 13.769, 18.432], [-2.034, 0.805, 20.497], [-0.395, 2.277, 20.512], [-0.389, 3.088, 18.406], [-2.034, 4.577, 18.419], [-2.034, 5.356, 20.543], [-0.391, 6.831, 20.575], [-0.405, 7.688, 18.496], [-2.033, 9.171, 18.514], [-2.034, 10.028, 20.594], [-0.383, 11.491, 20.541], [-0.382, 12.272, 18.416], [-2.034, 13.751, 18.391], [-2.054, 10.209, 15.104], [0.011, 6.749, 15.099], [-6.171, 10.197, 15.104], [-4.12, 6.749, 15.099], [-2.054, 3.325, 15.088], [-0.013, -0.121, 15.094], [-10.27, 10.189, 15.104], [-8.226, 6.764, 15.095], [-6.16, 3.33, 15.091], [-4.093, -0.121, 15.094], [-14.37, 10.198, 15.104], [-12.313, 6.764, 15.095], [-10.27, 3.332, 15.094], [-8.204, -0.125, 15.102], [-14.381, 3.33, 15.091], [-12.338, -0.125, 15.102], [-4.11, 9.077, 13.729], [-2.054, 5.645, 13.714], [-8.218, 9.08, 13.713], [-6.168, 5.646, 13.709], [-4.107, 2.203, 13.712], [-2.053, 12.517, 13.704], [-12.322, 9.08, 13.713], [-10.27, 5.647, 13.707], [-8.215, 2.201, 13.719], [-6.156, 12.516, 13.719], [-16.43, 9.077, 13.729], [-14.373, 5.646, 13.71], [-12.325, 2.202, 13.719], [-10.27, 12.516, 13.73], [-16.433, 2.204, 13.711], [-14.384, 12.516, 13.718], [-2.054, 7.963, 12.38], [-16.428, 4.522, 12.373], [-6.162, 7.962, 12.37], [-4.112, 4.522, 12.373], [-2.054, 1.077, 12.364], [-16.434, 11.388, 12.369], [-10.27, 7.961, 12.36], [-8.221, 4.515, 12.367], [-6.161, 1.075, 12.37], [-4.106, 11.389, 12.369], [-14.378, 7.962, 12.37], [-12.319, 4.515, 12.367], [-10.27, 1.073, 12.374], [-8.214, 11.4, 12.384], [-14.379, 1.075, 12.369], [-12.327, 11.4, 12.383], [-2.054, 10.32, 9.881], [0.0, 6.88, 9.881], [-6.162, 10.32, 9.881], [-4.108, 6.88, 9.881], [-2.054, 3.44, 9.881], [0.0, 0.0, 9.881], [-10.271, 10.32, 9.881], [-8.217, 6.88, 9.881], [-6.162, 3.44, 9.881], [-4.108, 0.0, 9.881], [-14.379, 10.32, 9.881], [-12.325, 6.88, 9.881], [-10.271, 3.44, 9.881], [-8.217, 0.0, 9.881], [-14.379, 3.44, 9.881], [-12.325, 0.0, 9.881], [-4.108, 9.173, 8.536], [-2.054, 5.733, 8.536], [-8.217, 9.173, 8.536], [-6.162, 5.733, 8.536], [-4.108, 2.293, 8.536], [-2.054, 12.613, 8.536], [-12.325, 9.173, 8.536], [-10.271, 5.733, 8.536], [-8.217, 2.293, 8.536], [-6.162, 12.613, 8.536], [-16.433, 9.173, 8.536], [-14.379, 5.733, 8.536], [-12.325, 2.293, 8.536], [-10.271, 12.613, 8.536], [-16.433, 2.293, 8.536], [-14.379, 12.613, 8.536], [-2.054, 8.026, 7.151], [-16.433, 4.586, 7.151], [-6.162, 8.026, 7.151], [-4.108, 4.586, 7.151], [-2.054, 1.147, 7.151], [-16.433, 11.466, 7.151], [-10.271, 8.026, 7.151], [-8.217, 4.586, 7.151], [-6.162, 1.147, 7.151], [-4.108, 11.466, 7.151], [-14.379, 8.026, 7.151], [-12.325, 4.586, 7.151], [-10.271, 1.147, 7.151], [-8.217, 11.466, 7.151], [-14.379, 1.147, 7.151], [-12.325, 11.466, 7.151]]}}], "run_times": ["starting structure from the learned potential PET-MAD (156 atoms): 36 s on 16 vCPUs (AMD EPYC).", "r²SCAN+rVV10 relaxation in our DFT code (156 atoms): 1,044 s on 60 vCPUs (AMD EPYC).", "r²SCAN+rVV10 single point in our DFT code (156 atoms): 195 s on 60 vCPUs (AMD EPYC).", "r²SCAN+rVV10 single points on the whole and its two parts in our DFT code (156 atoms): 312 s on 60 vCPUs (AMD EPYC)."]}